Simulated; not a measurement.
{"formula": "NaMg2IO6", "space_group": "Pnnm", "property": "electric field gradients and quadrupole couplings", "method": {"name": "r²SCAN", "program": "dft", "known_error": "In our tests on 74 crystals, 83 quadrupole couplings of various elements lay typically 10% from the measured ones, and within 25% four times in five, though small ones can be far off."}, "notes": ["The gradients are for atoms at rest. Vzz is the tensor's principal value of largest size. A coupling is the size of eQVzz/h, for the isotope's tabulated quadrupole moment Q (Stone, IAEA, INDC(NDS)-0833, 2021). A site's number counts its element's sites in the structure's order.", "Spin–orbit coupling is left out, which can move the gradients at and beside I. In our tests it moved some heavy elements' by next to nothing, and Bi's in Bi₂Se₃ by over half.", "The remaining notes are on the crystal's structure and ground state.", "The gap in r²SCAN is typically 20 to 30% too narrow, by our tests."], "structure": {"cell": {"a": 5.214, "b": 5.381, "c": 8.169}, "sites": [["Na", "2a", 0, 0, 0], ["Mg", "4f", 0, 0.5, 0.2059], ["I", "2b", 0, 0, 0.5], ["O", "4g", 0.1913, 0.3342, 0], ["O", "8h", 0.1479, 0.2068, 0.3373]], "relaxed_in": "r²SCAN", "starting_structure": "a guess, made by putting other elements into another crystal's structure, and relaxing or resizing it with learned potentials"}, "values": {"sites": {"Na": {"Vzz_1e21_V_per_m2": -3.84, "asymmetry": 0.15, "isotope": "23Na", "quadrupole_coupling_size_MHz": 9.67, "highest_NQR_line_MHz": 4.85}, "Mg": {"Vzz_1e21_V_per_m2": -0.94, "asymmetry": 0.22, "isotope": "25Mg", "quadrupole_coupling_size_MHz": 4.51, "highest_NQR_line_MHz": 1.34}, "I": {"Vzz_1e21_V_per_m2": -2.79, "asymmetry": 0.31, "Vzz_axis": "towards a neighbouring O", "isotope": "127I", "quadrupole_coupling_size_MHz": 46.4, "highest_NQR_line_MHz": 13.7}, "O1": {"Vzz_1e21_V_per_m2": 13.7, "asymmetry": 0.16, "isotope": "17O", "quadrupole_coupling_size_MHz": 8.48, "highest_NQR_line_MHz": 2.53}, "O2": {"Vzz_1e21_V_per_m2": 13.8, "asymmetry": 0.27, "isotope": "17O", "quadrupole_coupling_size_MHz": 8.52, "highest_NQR_line_MHz": 2.52}}}, "ground_state": {"method": "r²SCAN", "program": "dft", "energy_above_hull_meV_per_atom": 0, "magnetic_order": "none"}, "notes_on_the_results": {"notes": ["By Löwdin's projections, I's p orbital along the axis of Vzz holds 0.81 electrons, and the two across it 0.84 each on average. These counts move charge from anions to cations, so they compare only between sites with like neighbours, and to about 0.03 electron. In our tests an imbalance of under 0.2 electron followed the gradient poorly."]}, "run_times": {"this_property": ["r²SCAN single point with electric field gradients (20 atoms, 180 k-points): 35 s on 4 vCPUs (Intel Xeon).", "r²SCAN single point (20 atoms, 180 k-points): 52 s on 4 vCPUs (Intel Xeon).", "Together these used 5.8 vCPU-minutes."]}}